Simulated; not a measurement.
{"formula": "C18H10N2S2", "space_group": "Pmn2_1", "property": "orbital make-up of the electronic states", "method": {"name": "r²SCAN+rVV10, with Löwdin's projections of the states", "program": "our DFT code", "known_error": "In our tests on 61 crystals, our DFT code and VASP agreed within 0.05 eV on a centre and 1 point on a share nine times in ten, but another choice of orbitals often changes a share by 10 to 60% of itself, and typically moves a centre by 0.1 eV, or by 0.3 for an early metal's d and 0.7 for a metal's p."}, "notes": ["Our DFT code projects the states on free atoms' orbitals, made orthogonal by Löwdin's method, and our own script averages over energy, so counts and shares are approximate.", "A shell's centre is the mean energy of the middle 80% of its filled states, over all its element's atoms, and its marks are the means around their 10% and 90% points. Its count includes its share of the bonds, so a formally empty shell has one too.", "Energies are from the valence-band top, and states are counted down to −12 eV. A shell may have gaps between its marks, so its centre is a mean and needn't be a level. Weight in a distant band can pull a mark far out, and the centre too.", "The shares of the highest filled and the lowest empty state are means over any states that are degenerate with them. Those within 0.3 eV can differ, since a flatter band nearby can outweigh that state.", "The rest of the states lies in shells that aren't named, such as most elements' outer s, or in no orbital, as between the atoms.", "The remaining notes are on the crystal's structure and ground state.", "In a crystal of molecules, the gap in r²SCAN+rVV10 was typically 35 to 45% narrower than by G₀W₀ in our tests."], "caution": "Some of these results are doubtful; see the notes after them.", "values": {"filled_shells": {"C 2p": {"electrons_per_atom": 2.8, "centre_eV": -5.27, "lower_mark_eV": -9.9, "upper_mark_eV": -1.3}, "H 1s": {"electrons_per_atom": 0.7, "centre_eV": -6.14, "lower_mark_eV": -10.3, "upper_mark_eV": -3.5}, "N 2p": {"electrons_per_atom": 3.5, "centre_eV": -3.8, "lower_mark_eV": -9.3, "upper_mark_eV": -1.1}, "S 3p": {"electrons_per_atom": 3.9, "centre_eV": -3.48, "lower_mark_eV": -7.6, "upper_mark_eV": -0.4}}, "shares_within_0.3_eV_of_the_valence_band_top_percent": {"S 3p": 46, "C 2p": 43, "N 2p": 8, "the rest": 3}, "shares_within_0.3_eV_of_the_conduction_band_bottom_percent": {"C 2p": 76, "N 2p": 17, "S 3p": 1, "the rest": 5}, "shares_of_the_highest_filled_state_percent": {"C 2p": 46, "S 3p": 44, "N 2p": 7, "the rest": 3}, "shares_of_the_lowest_empty_state_percent": {"C 2p": 79, "N 2p": 15, "S 3p": 1, "the rest": 5}}, "structure": {"cell": {"a": 23.369, "b": 7.449, "c": 3.822}, "sites": [["C", "4b", 0.0581, 0.0455, -0.0015], ["C", "4b", 0.0582, 0.8657, 0.0841], ["C", "4b", 0.1072, 0.1497, 0.071], ["C", "4b", 0.1074, 0.7922, 0.2493], ["C", "4b", 0.1119, 0.6114, 0.3576], ["C", "4b", 0.1552, 0.9092, 0.2996], ["C", "4b", 0.162, 0.5478, 0.5], ["C", "4b", 0.2058, 0.8398, 0.4485], ["C", "4b", 0.2093, 0.6628, 0.5443], ["H", "4b", 0.0751, 0.5241, 0.3284], ["H", "4b", 0.1067, 0.2916, 1.0034], ["H", "4b", 0.1655, 0.4078, 0.5757], ["H", "4b", 0.2419, 0.9287, 0.4844], ["H", "4b", 0.2487, 0.6124, 0.6567], ["N", "4b", 0.1543, 0.0859, 0.2095], ["S", "2a", 0, 0.1518, 0.7943], ["S", "2a", 0, 0.7251, 0.9815]], "relaxed_in": "r²SCAN+rVV10", "starting_structure": "a measured one from the Crystallography Open Database"}, "ground_state": {"method": "r²SCAN+rVV10", "program": "our DFT code", "energy_above_hull_meV_per_atom": 228, "magnetic_order": "none"}, "notes_on_the_results": {"notes": ["What a shell has below the lowest energy that is counted, as in the 2s bands of N, O and F, is left out, so its count can be short. That limit may run through a band here, so the marks and centres of H 1s may depend on it.", "The remaining notes are on the crystal's structure and ground state.", "Its volume ends 6% smaller than in the measured structure from which it began. The calculation leaves out thermal and zero-point expansion."]}, "run_times": {"this_property": ["Our DFT code, r²SCAN+rVV10 single point with density of states (64 atoms, 84 k-points, 360-point k-mesh for the density of states): 5.6 min on 16 vCPUs (Intel Xeon)."]}}